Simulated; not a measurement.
{"formula": "ScTiNiSi2", "space_group": "C2/m", "property": "optical response and colour of a metal", "method": {"name": "r²SCAN", "program": "dft", "known_error": "In our tests on 21 metals, its reflectance near 633 nm missed the measured one by 4 percentage points in the median, but by 19 to 28 in copper, TiN and AuAl₂, and in an earlier test by 38 in VN."}, "notes": ["The spectrum is that of independent particles, without local fields or spin–orbit coupling. The free electrons' damping isn't calculated, but taken as 0.1 eV. The transitions between bands are smeared by 0.1 eV, and their lifetimes, which would smooth peaks and dips, are left out.", "A reflectance is a flat surface's at normal incidence, and the colour is that of its mirror reflection in daylight. They and ε are means over polarisations. The film is free-standing and has that mean ε, and the sunlight is AM1.5G. The sphere is far smaller than the wavelength, and a value for a range is a mean over photon energy.", "The lowest plasmon is taken as the first energy at which ε₁ rises through zero with an ε₂ under 2, or under 5 if that zero is sharp. The strongest peak of energy loss can lie far higher. Over 8 eV ε₁ often grazes zero, so the plasmon can be many eV wide, and another zero could have counted. Its energy hasn't been tested against measurement."], "values": {"unscreened_plasma_energy_of_free_electrons_eV": 2.93, "least_unscreened_plasma_energy_over_polarisations_eV": 2.6, "polarisation_of_plasmon_and_onset": "in the direction in which the crystal conducts best", "lowest_plasmon_eV": 17.66, "interband_onset_eV": null, "reflectance_percent": {"450 nm": 45, "550 nm": 51, "633 nm": 51, "650 nm": 51}, "permittivity_at_633_nm": {"ε1": 4.9, "ε2": 20}, "interband_ε2": {"0.5 eV": 42, "0.75 eV": 40, "1 eV": 33, "1.25 eV": 20, "1.5 eV": 19, "2 eV": 20, "3 eV": 13, "5 eV": 10}, "colour_CIELAB": {"L*": 76, "a*": -1, "b*": 5, "C*": 5}, "sunlight_absorbed_by_an_opaque_piece_percent": 48, "daylight_through_a_10_nm_film_percent": 25, "width_of_hyperbolic_range_eV": 0.0, "absorption_of_a_small_sphere_in_water_um2_per_um3": {"400 to 700 nm": 15, "700 to 1350 nm": 5.8}, "mean_interband_ε2_from_800_to_2500_nm": 30}, "structure": {"cell": {"a": 9.378, "b": 3.916, "c": 9.22, "beta": 118.48}, "sites": [["Sc", "4i", 0.0041, 0, 0.1789], ["Ti", "4i", 0.1781, 0, 0.5968], ["Ni", "4i", 0.2815, 0, 0.1486], ["Si", "4i", 0.3498, 0, 0.9295], ["Si", "4i", 0.4725, 0, 0.6138]], "relaxed_in": "r²SCAN", "starting_structure": "a guess, made by putting other elements into a known structure and scaling its cell"}, "ground_state": {"method": "r²SCAN", "program": "dft", "energy_above_hull_meV_per_atom": 30, "magnetic_order": "none"}, "notes_on_the_results": {"notes": ["The free electrons' plasma energy is 2.93 eV (3.2 at 30° from a, 2.9 at 59° from c and 2.6 along b). The plasmon is given for light polarised in the direction in which the crystal conducts best. That polarisation's ε₁ first rises through zero at 0.59 eV, but with an ε₂ of 54 that is too damped to count as a plasmon. The lowest zero that is sharp, or has little loss, is the plasmon at 17.66 eV.", "For light polarised in the direction in which the crystal conducts best, the ε₂ of the transitions between bands is already over 1 at 0.3 eV, the lowest energy that is looked at, so no onset is given. A clear window, in which it stays under 1 just above the plasmon, is looked for only where the plasmon lies under 5 eV.", "At 633 nm, depending on the polarisation, the reflectance runs from 48 to 52%, a contrast of 4 points.", "The absorption of a small sphere of it in water has no strong, clear peak between 0.5 and 5 eV, but rises to 43 μm² per μm³ by 5 eV. The sphere's plasmon needs ε₁ near −3.5 and a small ε₂.", "From 4.85 eV to 6.35 eV, ε₁ is negative for one polarisation and positive for another, and that is the widest of several such stretches. But to count as hyperbolic it has to be larger in size than ε₂ in both, and no such range is 0.05 eV wide. Within that stretch it comes nearest at 5.64 eV, where ε is −1.7 + 8.7i at 54° from c and 1.6 + 9.0i at 25° from a."]}, "run_times": {"this_property": ["r²SCAN single point with independent-particle optics (10 atoms, 450 k-points, 126 bands, k·p interpolation between the k-points): 50 s on 16 vCPUs (AMD EPYC)."]}}